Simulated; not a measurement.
{"material": "amorphous Al₅₄La₄₆ oxynitride with 20% N", "family": "amorphous high-κ oxides", "design": {"base": "Al", "second": "La", "second_percent": 46, "third": null, "third_percent": 0, "fourth": null, "fourth_percent": 0, "nitrogen": 20}, "nominal_atomic_percent": {"Al": 22.85, "La": 19.46, "N": 11.54, "O": 46.15}, "method": "One cell of this glass, which learned potentials quenched from the melt and DFT then relaxed. One cell's values scatter about the glass's. Springs kept the hot anions from pairing. So fast a quench leaves more disorder than a real glass has, and the composition may really crystallise or unmix. VASP then calculated the cells in r²SCAN+rVV10 at one k-point, without spin. A cell counts as relaxed if no force is over 0.15 eV/Å. A learned potential proposes how the ions follow a strain or a field, and directions in which it slides are pinned. That can leave one cell's modulus a fifth too high. The moduli are Voigt's averages, an upper bound. Neighbours are counted within 1.32 times the cation's usual distance to its three nearest anions, and their means are over the cations. The mean bond length averages each kind of bond's median. The formation energy is from the elements' crystals and molecules, whose runs had their own cutoff and k-meshes, with no correction. The electrons' responses are plain r²SCAN's. The spectrum is of independent electrons on a finer mesh, with the empty bands raised by HSE06's shift. Tauc's line is fitted where α is 30,000 to 200,000 per cm, and no gap is given where it ends well below the cells' lowest transitions. The index is at 633 nm, from ε∞ in a finite field, with that spectrum's dispersion.", "check_against_measurements": {"summary": "Against measurements on dense films and bulk glasses of oxides and oxynitrides, this method's mean error, and its root-mean-square error in a change, were: density 1% low and 5% (45 cases); Young's modulus 18% low and 21% (29 cases); index 1% high and 3% (34 cases); dielectric constant κ 3% low and 37% (76 cases); Tauc gap 13% low and 23% (31 cases, and 1 with no value). Over amorphous materials of all sorts, they were 1% high and 2% for 50 bond lengths, and 1% high and 13% for 53 coordination numbers. No formation energy or thermal conductivity was compared.", "properties": {"density": {"bar": "met", "least_change_taken_as_resolved": "12%"}, "Young's modulus": {"bar": "missed, with an error in a change of 21% (23% among films), against a bar of 11% and 64% for predicting no change", "least_change_taken_as_resolved": "26%"}, "refractive index": {"bar": "missed, with an error in a change of 4.1% among films, against a bar of 3.5% and 19% for predicting no change", "least_change_taken_as_resolved": "7%"}, "dielectric constant κ": {"bar": "missed, with an error in a change of 37% (45% among films), against a bar of 15% and 90% for predicting no change", "least_change_taken_as_resolved": "57%"}, "Tauc gap": {"bar": "missed, with an error in a change of 23%, against a bar of 9% and 39% for predicting no change", "least_change_taken_as_resolved": "26%"}, "mean bond length": {"bar": "missed, with an error in a change of 2.7% among films, against a bar of 2% and 22% for predicting no change", "least_change_taken_as_resolved": "4%"}, "mean coordination number": {"bar": "missed, with an error in a change of 13% (15% among films), against a bar of 10% and 69% for predicting no change", "least_change_taken_as_resolved": "17%"}}}, "known_limit": "In the comparison with measurements, five of nine films with much La or Zr had a calculated κ of 1.6 to 1.8 times the measured one, though two of LaLuO₃ had a third too little. So a rise in κ that comes from adding either may not be real.", "atoms_in_the_cell": {"Al": 22, "La": 19, "N": 11, "O": 45}, "density_g_per_cm3": 5.023, "youngs_modulus_gpa": 104.855, "mean_coordination": 5.366, "mean_bond_length_angstrom": 2.224, "formation_energy_ev_per_atom": -3.04, "static_dielectric_constant": 19.074, "refractive_index": 2.025, "tauc_gap_ev": 4.095, "bulk_modulus_gpa": 78.38, "shear_modulus_gpa": 41.054, "electronic_dielectric_constant": 3.962, "hse06_gap_between_levels_at_gamma_ev": 3.712, "failures": [], "structure_from_the_learned_potential": {"cubic_cell_side_angstrom": 11.086, "positions_angstrom": {"Al": [[5.623, 5.14, 7.977], [6.179, 7.314, 4.364], [3.238, 6.02, 2.873], [9.029, 4.084, 5.878], [5.929, 0.556, 2.664], [6.503, 2.049, 8.575], [9.199, 6.881, 6.971], [7.314, 4.329, 0.707], [8.112, 9.714, 7.519], [8.236, 4.098, 8.847], [10.667, 9.074, 9.143], [11.006, 10.829, 3.268], [2.148, 0.33, 4.979], [1.468, 0.059, 1.34], [0.732, 2.006, 10.056], [6.77, 1.392, 5.696], [1.593, 11.029, 7.841], [9.886, 9.423, 1.335], [6.654, 8.92, 1.36], [5.758, 8.17, 9.246], [5.778, 2.414, 0.412], [2.395, 8.105, 8.715]], "La": [[0.74, 8.404, 5.295], [1.279, 7.554, 0.98], [8.448, 0.655, 10.72], [4.949, 10.187, 6.788], [3.77, 9.192, 3.075], [2.839, 3.068, 1.754], [9.092, 6.477, 3.376], [0.994, 3.724, 4.676], [3.637, 6.399, 6.024], [0.588, 5.358, 8.05], [8.537, 7.228, 10.465], [9.005, 2.481, 2.985], [10.736, 4.336, 0.533], [4.214, 5.995, 10.764], [4.029, 10.751, 10.399], [8.159, 9.964, 4.256], [9.856, 1.17, 6.841], [3.471, 2.879, 7.403], [5.964, 4.242, 4.065]], "N": [[5.41, 4.225, 0.608], [8.532, 4.854, 10.502], [4.071, 8.738, 8.909], [7.784, 2.827, 5.187], [6.914, 8.287, 3.057], [1.734, 0.134, 3.196], [10.38, 9.049, 3.169], [5.803, 1.255, 10.064], [8.241, 9.448, 0.651], [8.83, 5.134, 7.43], [7.704, 11.057, 6.382]], "O": [[2.183, 7.084, 3.95], [0.635, 1.206, 8.529], [2.093, 4.619, 6.528], [6.05, 7.926, 11.017], [4.928, 1.751, 1.853], [8.315, 2.209, 8.625], [0.494, 3.128, 2.373], [10.152, 6.543, 1.189], [7.857, 4.699, 2.345], [10.587, 3.293, 6.49], [9.819, 4.453, 4.28], [1.82, 6.92, 9.891], [4.792, 6.333, 3.811], [5.171, 4.654, 6.317], [7.671, 0.565, 2.631], [5.322, 8.216, 5.613], [10.019, 0.725, 4.309], [2.423, 9.74, 0.916], [7.289, 6.016, 4.801], [5.622, 1.679, 7.063], [10.704, 8.859, 10.883], [1.239, 9.512, 8.703], [0.886, 10.846, 6.211], [1.962, 1.248, 0.109], [1.132, 3.72, 9.795], [7.538, 2.525, 0.813], [2.494, 1.951, 5.516], [3.243, 4.338, 3.627], [3.152, 9.974, 5.269], [6.258, 6.593, 8.701], [3.616, 7.362, 1.684], [3.954, 5.08, 8.582], [10.28, 2.104, 10.87], [9.498, 10.243, 8.543], [8.504, 8.4, 6.408], [1.88, 7.39, 7.179], [10.06, 7.504, 8.516], [2.26, 5.294, 1.352], [3.25, 0.405, 8.119], [10.753, 11.039, 1.452], [5.71, 0.555, 4.436], [6.452, 3.814, 8.695], [10.51, 6.688, 5.779], [5.394, 10.23, 1.647], [6.789, 9.4, 8.595]]}}, "structure_relaxed_by_dft": {"cubic_cell_side_angstrom": 11.073, "positions_angstrom": {"Al": [[5.613, 5.121, 7.971], [6.182, 7.31, 4.365], [3.245, 6.025, 2.868], [9.014, 4.102, 5.848], [5.933, 0.556, 2.641], [6.498, 2.029, 8.552], [9.189, 6.863, 6.96], [7.279, 4.323, 0.697], [8.13, 9.703, 7.507], [8.213, 4.092, 8.831], [10.66, 9.06, 9.146], [10.985, 10.79, 3.275], [2.131, 0.323, 4.993], [1.454, 0.079, 1.352], [0.718, 2.006, 10.05], [6.759, 1.397, 5.682], [1.584, 11.014, 7.846], [9.858, 9.402, 1.341], [6.647, 8.898, 1.36], [5.754, 8.15, 9.225], [5.762, 2.398, 0.39], [2.387, 8.095, 8.71]], "La": [[0.705, 8.383, 5.309], [1.281, 7.568, 1.003], [8.445, 0.634, 10.716], [4.956, 10.187, 6.807], [3.745, 9.206, 3.092], [2.869, 3.096, 1.693], [9.076, 6.502, 3.36], [1.006, 3.741, 4.651], [3.642, 6.397, 6.022], [0.584, 5.349, 8.021], [8.508, 7.222, 10.437], [9.026, 2.477, 2.968], [10.71, 4.343, 0.531], [4.197, 6.01, 10.745], [4.021, 10.709, 10.403], [8.127, 9.97, 4.256], [9.849, 1.194, 6.832], [3.458, 2.875, 7.41], [5.969, 4.242, 4.053]], "N": [[5.369, 4.206, 0.606], [8.509, 4.854, 10.487], [4.072, 8.717, 8.891], [7.779, 2.823, 5.158], [6.954, 8.245, 3.045], [1.72, 0.106, 3.211], [10.357, 9.01, 3.167], [5.789, 1.229, 10.038], [8.223, 9.424, 0.627], [8.797, 5.128, 7.418], [7.673, 11.047, 6.392]], "O": [[2.165, 7.076, 3.942], [0.62, 1.207, 8.522], [2.099, 4.621, 6.51], [6.033, 7.919, 11.002], [4.913, 1.738, 1.838], [8.308, 2.21, 8.599], [0.505, 3.127, 2.36], [10.151, 6.542, 1.194], [7.841, 4.693, 2.327], [10.57, 3.319, 6.473], [9.807, 4.447, 4.246], [1.811, 6.926, 9.901], [4.793, 6.343, 3.811], [5.168, 4.642, 6.309], [7.675, 0.566, 2.582], [5.347, 8.224, 5.612], [10.001, 0.704, 4.319], [2.421, 9.751, 0.936], [7.292, 6.013, 4.818], [5.605, 1.683, 7.039], [10.687, 8.856, 10.882], [1.244, 9.502, 8.713], [0.875, 10.808, 6.219], [1.953, 1.258, 0.105], [1.131, 3.717, 9.789], [7.511, 2.527, 0.804], [2.463, 1.945, 5.531], [3.269, 4.336, 3.6], [3.161, 9.976, 5.289], [6.248, 6.566, 8.705], [3.639, 7.378, 1.693], [3.935, 5.084, 8.564], [10.259, 2.098, 10.878], [9.5, 10.237, 8.541], [8.582, 8.416, 6.376], [1.877, 7.383, 7.177], [10.052, 7.491, 8.509], [2.267, 5.324, 1.354], [3.24, 0.41, 8.122], [10.726, 11.02, 1.47], [5.729, 0.544, 4.411], [6.427, 3.791, 8.692], [10.52, 6.616, 5.792], [5.394, 10.202, 1.66], [6.818, 9.347, 8.579]]}}, "run_times": ["melt and quench on the learned potential PET-MAD-S 1.6 (with VASP's single points, to correct its pressure), 6 runs (97 to 104 atoms): 8,127 to 8,889 s each on 4 vCPUs (AMD EPYC).", "r²SCAN+rVV10 relaxation in VASP, 6 runs (97 to 104 atoms): 330 to 953 s each on 16 vCPUs (AMD EPYC, Intel Xeon).", "r²SCAN response to a field in VASP, 4 runs (97 to 104 atoms): 1,661 to 3,128 s each on 16 vCPUs (AMD EPYC, Intel Xeon).", "r²SCAN+rVV10 force constants in VASP, 4 runs (97 to 104 atoms): 746 to 1,619 s each on 16 vCPUs (AMD EPYC, Intel Xeon).", "r²SCAN+rVV10 elastic constants in VASP, 6 runs (97 to 104 atoms): 983 to 2,193 s each on 16 vCPUs (AMD EPYC, Intel Xeon).", "HSE06 levels in VASP, 4 runs (97 to 104 atoms): 341 to 421 s each on 16 vCPUs (AMD EPYC, Intel Xeon).", "r²SCAN optical spectrum in VASP, 4 runs (97 to 104 atoms): 833 to 1,389 s each on 16 vCPUs (AMD EPYC, Intel Xeon)."]}